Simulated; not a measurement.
{"formula": "FeSi", "space_group": "P2_13", "property": "the optical frequencies, with the atoms that move in each", "method": {"name": "lattice dynamics at Γ, starting from the crystal as relaxed in r²SCANh", "program": "our DFT code", "run_in": "r²SCANh", "as_run": ["Our DFT code calculated the vibrations at Γ from displacements in r²SCANh, for the relaxed crystal, in its magnetic order and averaged over that order's domains. The force constants come from a coarser k-mesh than usual, on which soft polar vibrations come out too soft."], "in_general": "The harmonic frequencies at the zone centre of the primitive cell are calculated in the ground state's own method and magnetic order, for a metal or an insulator. They leave out the longitudinal shift, anharmonicity and the rest of the zone, so they can't show that a crystal is stable. Against 15 or more crystals' measurements, r²SCAN's and HSE06's highest frequency was typically 2 or 3% off, more if soft. Our DFT code gives the force constants, or VASP the forces on displaced atoms, from which our own scripts take them. The scripts impose the crystal's symmetry and the acoustic sum rule, and find the modes."}, "notes": ["Our DFT code calculated the vibrations at Γ from displacements in r²SCANh, for the relaxed crystal, in its magnetic order and averaged over that order's domains. The force constants come from a coarser k-mesh than usual, on which soft polar vibrations come out too soft."], "structure": {"cell": {"a": 4.464}, "sites": [["Fe", "4a", 0.1103, 0.1103, 0.1103], ["Si", "4a", 0.4042, 0.4042, 0.4042]], "relaxed_in": "r²SCANh", "starting_structure": "a calculated one from the Materials Project"}, "values": {"lowest_optical_vibration_at_Γ_in_cm⁻¹": 218, "highest_vibration_at_Γ_without_the_longitudinal_shift_in_cm⁻¹": 446}, "notes_on_the_results": {"notes": ["Optical vibrations at Γ in cm⁻¹, each with the element that has the largest share of its kinetic energy: 218 (×2, 59% Fe), 235 (×3, 60% Fe), 236 (97% Fe), 256 (×3, 75% Fe), 322 (×2, 59% Si), 325 (×3, 53% Si), 349 (×3, 70% Si), 397 (97% Si), 446 (×3, 79% Si).", "Each element's frequency in cm⁻¹, if one of its atoms moved in every primitive cell, all in step, with the other atoms held, as a root mean square over sites and directions: Fe 264 and Si 332. The root mean square of all the frequencies at Γ, with the three acoustic ones as zero, is 300 cm⁻¹."]}, "run_times": {"this_calculation": ["Our DFT code, r²SCANh finite-difference Γ-point phonons with their ground state (16 atoms, 24 k-points, spin-polarised): 2.7 h on 16 vCPUs (AMD EPYC)."]}}